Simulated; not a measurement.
{"formula": "Zn2SiO4", "space_group": "I-42d", "property": "Bader charges", "method": {"name": "r²SCAN, with Bader's analysis of the density", "program": "our DFT code", "known_error": "In our tests on over 100 crystals, our DFT code's and VASP's mean charges of an element differed by 0.01 e in the median, and by about 0.3 e at most, in perchlorates, where our DFT code's match a calculation with all the electrons."}, "notes": ["A Bader charge is not an oxidation state: in a salt it's usually smaller, and in an alloy it also counts how the atoms share the space.", "Our own script averages the atoms' charges, and gives any maximum of the density on a bond between two like atoms of a non-metal or metalloid to those atoms.", "The remaining notes are on the crystal's structure and ground state.", "The measured crystal that matches it was made under high pressure, and may be only metastable at normal pressure.", "A real form can lie above another if it is made at high pressure or temperature. DFT can also misrank two forms, as r²SCAN puts rutile above anatase, and hcp Co above bcc.", "The gap in r²SCAN is typically 20 to 30% too narrow, by our tests."], "caution": "The crystal's structure or ground state is in some doubt; see the notes after the results.", "structure": {"cell": {"a": 7.013, "c": 6.442}, "sites": [["Zn", "8d", 0.3438, 0.25, 0.125], ["Si", "4a", 0, 0, 0], ["O", "16e", 0.0151, 0.693, 0.3921]], "relaxed_in": "r²SCAN", "starting_structure": "a measured one from the Crystallography Open Database"}, "values": {"mean_charges_e": {"Zn": 1.37, "Si": 3.31, "O": -1.51}, "mean_basin_volumes_Å3": {"Zn": 10.5, "Si": 2.8, "O": 13.9}}, "ground_state": {"method": "r²SCAN", "program": "our DFT code", "energy_above_hull_meV_per_atom": 15, "magnetic_order": "none"}, "notes_on_the_results": {"notes": ["The remaining notes are on the crystal's structure and ground state.", "The crystal lies 15 meV per atom above another structure of this formula, a measured one (COD 9007627) in space group R-3."]}, "run_times": {"this_property": ["Our DFT code, r²SCAN single point with Bader charges (14 atoms, 256 k-points): 31 s on 4 vCPUs (AMD EPYC)."]}}